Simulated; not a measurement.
{"film": "amorphous Zn₂SiO₄", "guest": "Zn", "charge": "+2", "method": "Plane-wave PAW DFT in our DFT code, at Γ, in fixed periodic cells with one added atom of the guest. Many starts were proposed by a learned potential, and r²SCAN found every structure here, with a cutoff of 330 eV, coarse grids and a held total spin. Energies are single points at those structures, with a free spin and the program's search for lower electronic states, in r²SCAN, r²SCAN+rVV10 and PBEsol at 570 eV, and in HSE06 and DD-PBE0 at 510 eV. (The cutoffs are smooth, and the program's warnings quote their upper ends, 10% higher.) Another method may prefer another site, spin or path than r²SCAN's. DD-PBE0 is PBE0 with 1/ε∞ of exact exchange, here 0.32. A full shell with a wide gap was tested for a magnetic state only in r²SCAN. There is no spin–orbit coupling, and no thermal or zero-point term. A cell's highest filled and lowest empty Kohn–Sham levels are given where they lie at the guest, shifted for its images, which can put them outside the gap.", "cells": "The film is modelled by 5 periodic cells, with no surface, which were chosen from 8 for a low energy and a wide gap. They were quenched from the melt, with springs to keep hot anions from pairing: 5 by the learned potential NEP89, under 1 GPa, at a median of about 8 K/ps. The learned potential PET-MAD-S 1.6 then annealed each briefly and kept whichever of 320 or more local disturbances lowered it, and r²SCAN+rVV10 relaxed it to zero stress. This record uses 2 of them.", "check_against_measurements": "This film and charge haven't been checked. In the method's main check, which it missed, singly charged ions' barriers in SiO₂ and As₂Se₃ were about a quarter too low. Six looser comparisons were from 56% too low to 31% too high, and four disputed or doubtful measurements were missed by factors of 2 to 9.", "known_errors": "Cells' barriers scatter by a median 21% of their mean. A missed chain leaves a barrier too high, and a missed site too low. Searched twice as hard from another seed, 11 barriers under 2.8 eV moved by a mean of 7% (37% at worst). Higher ones are usually too high: 11 moved by a mean of 12% (39% at worst), mostly downwards. The RPA, at r²SCAN's structures, differed from 113 full shells' barriers by a mean of 4%, and VASP's r²SCAN from 14 barriers by 1%. In cells four times as large, 9 barriers at charge +1 moved by a mean of 1.4%, and 3 other saddles weren't found again. Real films have rarer and deeper traps, and other defects, than a few small cells do.", "film_alone": {"atoms_in_a_cell": {"O": 64, "Si": 16, "Zn": 32}, "density_g_per_cm3": 4.56, "r²SCAN_permittivity_at_Γ_as_a_median_of_three_cells": {"static": 9.92, "optical": 3.15}, "gap_at_Γ_eV": {"r²SCAN": 2.85, "r²SCAN+rVV10": 2.79, "PBEsol": 2.27, "HSE06": 4.15, "DD-PBE0": 5.62}}, "definitions": "A cell's barrier is the highest top on the lowest chain of hops found that takes the guest from its lowest site to a site at least 10 Å away, and counts from the lowest site. The search, in r²SCAN, pulled the guest from the low sites in many directions, ran elastic bands between some of them, converged the saddles that mattered, and relaxed to both sides of each. The other methods were run only at the first site and r²SCAN's one or two highest tops, so they can miss their own highest. It's that atom's own barrier, with no field and no other defect. The charge is the whole cell's, and the barrier has no correction for its images. The film's strain energy is that of its atoms as they stand, with the guest taken away, over the untouched film. Its lasting change compares the last site with the first, each emptied and relaxed. Two of the film's atoms count as bonded up to 0.33 Å over their covalent radii's sum, unless both are Si, Ge, B or P and they share two or more N, O or C neighbours. A bond is listed as broken or made only if their distance also changes by over 0.5 Å, and a metal's contacts with metals, Si or Ge aren't listed.", "this_charge's_mean_energy_over_the_stablest_at_mid-gap_eV": {"r²SCAN": 0.0, "HSE06": 0.0}, "methods_spread_percent_of_r²SCAN's": 14, "methods_agree_on_the_cells'_order": true, "rates": {"about": "log₁₀ of the rate a second of such a move, from each method's mean barrier, with an assumed prefactor of 10¹³ a second, no field, and the film and the charge unchanged. An error of 0.2 eV is 1.5 powers of ten at 400 °C.", "100 °C": {"r²SCAN": -9.0, "r²SCAN+rVV10": -8.9, "PBEsol": -7.4, "HSE06": -9.8, "DD-PBE0": -10.5, "r²SCAN's_slowest_and_fastest_cells": [-11.1, -7.0]}, "400 °C": {"r²SCAN": 0.8, "r²SCAN+rVV10": 0.9, "PBEsol": 1.7, "HSE06": 0.3, "DD-PBE0": 0.0, "r²SCAN's_slowest_and_fastest_cells": [-0.4, 1.9]}}, "by_cell": {"cell 1": {"search": "6 paths that a learned potential proposed, 195 pulls and 11 bands met 129 sites and 30 converged saddles, in 8,114 force calls, of which the last 3,842 gained little or nothing.", "r²SCAN": {"lowest_site": {"film's_bonds_changed": {"broken": {"Zn–O": 7}, "made": {"Zn–O": 3}}, "neighbours_Å": "O 1.98, O 2.02, O 2.10, O 2.10, O 2.15", "guest's_Bader_charge_e": 1.41, "cell's_moment_μB": 0, "film's_strain_energy_eV": 3.44, "atoms_within_3.6_Å_of_the_guest_xyz": "O -0.13 1.90 -0.52; O 1.57 -0.39 1.21; O -0.24 -0.81 -1.92; O -1.86 0.31 0.94; O -0.77 -1.92 0.59; Si -1.99 -1.21 1.45; O 2.72 0.15 -1.66; Zn 1.24 -0.16 -2.95; Si 2.40 0.72 2.05; Si -0.47 2.51 -1.99; Zn 2.14 -2.27 1.00; O 1.52 2.07 2.04; Zn 1.06 3.12 0.47; Zn -0.83 -3.13 -0.81; Si -1.66 -1.06 -2.72; Zn -2.43 1.95 1.61; O -2.96 -0.49 -1.91; O 0.65 1.83 -3.01"}, "highest_top": {"distance_from_the_lowest_site_Å": 1.3, "film's_bonds_changed_since_then": {"broken": {"Zn–O": 5}, "made": {"Zn–O": 9}}, "neighbours_Å": "O 1.94, O 2.03, O 2.07, O 2.22, O 2.36", "guest's_Bader_charge_e": 1.34, "cell's_moment_μB": 0, "film's_strain_energy_eV": 3.38}, "hops": [{"top_eV": 1.78, "neighbours_at_the_top_Å": "O 1.94, O 2.03, O 2.07, O 2.22, O 2.36", "next_site_eV": 0.96, "neighbours_there_Å": "O 1.92, O 1.95, O 1.96, O 2.02", "guest_moves_Å": 3.5, "film's_largest_move_Å": 2.4, "lesser_sites_passed": 4}, {"top_eV": 1.26, "neighbours_at_the_top_Å": "O 1.88, O 1.90, O 1.94, O 2.27", "next_site_eV": 0.66, "neighbours_there_Å": "O 1.84, O 1.95, O 2.00, O 2.05", "guest_moves_Å": 1.7, "film's_largest_move_Å": 1.3, "lesser_sites_passed": 2}, {"top_eV": 1.41, "neighbours_at_the_top_Å": "O 1.88, O 2.02, O 2.02, O 2.12", "next_site_eV": 0.89, "neighbours_there_Å": "O 1.92, O 1.97, O 2.04, O 2.08, O 2.47", "guest_moves_Å": 2.6, "film's_largest_move_Å": 2.2, "lesser_sites_passed": 4}, {"top_eV": 1.44, "neighbours_at_the_top_Å": "O 1.90, O 1.91, O 2.02, O 2.33, O 2.36", "next_site_eV": 0.79, "neighbours_there_Å": "O 1.90, O 1.97, O 1.98, O 2.04", "guest_moves_Å": 2.5, "film's_largest_move_Å": 2.0, "lesser_sites_passed": 2}, {"top_eV": 1.62, "neighbours_at_the_top_Å": "O 1.88, O 2.00, O 2.01, O 2.23, O 2.24, Zn 2.75", "next_site_eV": 0.17, "neighbours_there_Å": "O 1.94, O 1.99, O 2.00, O 2.04, O 2.24", "guest_moves_Å": 3.2, "film's_largest_move_Å": 2.2, "lesser_sites_passed": 2}, {"top_eV": 1.78, "neighbours_at_the_top_Å": "O 1.87, O 1.90, O 2.06, Zn 2.42", "next_site_eV": 1.56, "neighbours_there_Å": "O 1.90, O 1.92, O 1.98, Zn 2.62, Zn 2.84", "guest_moves_Å": 2.5, "film's_largest_move_Å": 1.7, "lesser_sites_passed": 1}], "film's_bonds_changed_at_the_end": {"broken": {"Zn–O": 12}, "made": {"Zn–O": 12}}, "lasting_change_in_the_film_eV": -0.68}}, "cell 2": {"search": "11 paths that a learned potential proposed, 749 pulls and 25 bands met 255 sites and 82 converged saddles, in 28,215 force calls, of which the last 4,296 gained little or nothing. It had gone on from a lower site that was found after it first ended.", "r²SCAN": {"lowest_site": {"film's_bonds_changed": {"broken": {"Zn–O": 22}, "made": {"Zn–O": 17}}, "neighbours_Å": "O 1.95, O 1.99, O 1.99, O 2.11", "guest's_Bader_charge_e": 1.37, "cell's_moment_μB": 0, "film's_strain_energy_eV": 3.01, "atoms_within_3.6_Å_of_the_guest_xyz": "O 1.13 1.34 0.85; O -0.64 0.93 -1.64; O 0.36 -1.78 -0.82; O -1.38 0.23 1.58; O 1.85 -1.00 1.65; Si -2.07 -1.26 1.42; Si 2.37 0.57 1.57; O -2.69 -1.10 -0.07; Zn 1.88 -2.35 0.24; O -0.88 -2.32 1.76; Si -1.13 2.50 -1.49; Zn -1.67 -0.37 -2.63; Zn -2.84 1.16 0.70; Zn 0.45 3.10 1.24; Si 0.10 -2.53 -2.25; Zn 0.61 -1.75 2.89; O -0.15 3.47 -0.64; O -2.54 2.39 -0.69"}, "highest_top": {"distance_from_the_lowest_site_Å": 7.1, "film's_bonds_changed_since_then": {"broken": {"Zn–O": 15}, "made": {"Zn–O": 16}}, "neighbours_Å": "O 1.89, O 2.02, O 2.19, O 2.46", "guest's_Bader_charge_e": 1.38, "cell's_moment_μB": 0, "film's_strain_energy_eV": 2.31, "atoms_within_3.6_Å_of_the_guest_xyz": "O -0.43 0.60 1.74; O 0.50 0.40 -1.91; O -1.58 -1.45 0.45; O 1.92 1.49 0.39; O 1.38 -2.02 -0.67; Zn -0.51 -2.54 -0.78; Si -1.00 0.07 -2.61; O -0.35 2.77 0.38; Si -1.13 2.07 1.66; O -1.93 1.19 -1.91; O -1.22 -1.50 -2.29; Zn 0.43 -0.54 2.99; Zn 1.84 -1.12 -2.33; O 2.37 -0.47 2.11; Si 1.26 3.01 0.18; Si 2.96 0.95 1.56; O -2.66 2.06 1.15"}, "hops": [{"top_eV": 1.08, "neighbours_at_the_top_Å": "O 1.84, O 1.87, O 2.08, O 2.41", "next_site_eV": 0.65, "neighbours_there_Å": "O 1.90, O 1.90, O 1.92", "guest_moves_Å": 2.7, "film's_largest_move_Å": 1.9, "lesser_sites_passed": 3}, {"top_eV": 1.36, "neighbours_at_the_top_Å": "O 1.88, O 1.92, O 2.02", "next_site_eV": 0.43, "neighbours_there_Å": "O 1.89, O 1.98, O 2.05, O 2.07", "guest_moves_Å": 2.4, "film's_largest_move_Å": 1.5, "lesser_sites_passed": 4}, {"top_eV": 1.24, "neighbours_at_the_top_Å": "O 2.03, O 2.11, O 2.14, O 2.16, O 2.36", "next_site_eV": 0.8, "neighbours_there_Å": "O 1.90, O 1.98, O 2.03, O 2.09", "guest_moves_Å": 3.1, "film's_largest_move_Å": 1.1, "lesser_sites_passed": 1}, {"neighbours_at_the_top_Å": "O 1.89, O 2.02, O 2.19, O 2.46", "next_site_eV": 0.45, "neighbours_there_Å": "O 1.96, O 1.99, O 2.02, O 2.10", "guest_moves_Å": 2.9, "film's_largest_move_Å": 1.8, "lesser_sites_passed": 1}, {"neighbours_at_the_top_Å": "O 1.95, O 1.96, O 1.99, O 2.12", "next_site_eV": 0.72, "neighbours_there_Å": "O 1.96, O 2.01, O 2.02, O 2.05", "guest_moves_Å": 4.1, "film's_largest_move_Å": 1.4, "lesser_sites_passed": 7}, {"top_eV": 1.13, "top_is": "the highest point of a pull or a band, as no saddle converged", "neighbours_at_the_top_Å": "O 1.85, O 1.91, O 1.93", "next_site_eV": 0.57, "neighbours_there_Å": "O 1.91, O 1.91, O 1.92", "guest_moves_Å": 0.5, "film's_largest_move_Å": 1.0}], "film's_bonds_changed_at_the_end": {"broken": {"Zn–O": 12}, "made": {"Zn–O": 13}}, "lasting_change_in_the_film_eV": -0.79}}}, "run_times": ["further relaxations at one charge, in r²SCAN at the searches' cutoff, in our DFT code, 2 runs (113 atoms): 2,075 to 2,635 s each on 8 vCPUs (Intel Xeon).", "a stretch of the search for hops, in r²SCAN at the searches' cutoff, in our DFT code, 5 runs (113 atoms): 3,452 to 7,828 s each on 16 vCPUs (AMD EPYC, Intel Xeon).", "searches for saddles and their ends with a learned potential, and not DFT, 6 runs (113 atoms): 291 to 684 s each on one shared H100.", "saddles from proposed paths, in r²SCAN at the searches' cutoff, in our DFT code, 2 runs (113 atoms): 2,352 to 5,430 s each on 8 vCPUs (AMD EPYC, Intel Xeon).", "single points in r²SCAN, with the search for lower states, in our DFT code, 9 runs (112 to 113 atoms): 143 to 527 s each on 8 vCPUs (AMD EPYC, AMD EPYC 9755, Intel Xeon).", "single points in r²SCAN, then r²SCAN+rVV10, then PBEsol, with the search for lower states, in our DFT code, 6 runs (113 atoms): 83 to 114 s each on 8 vCPUs (AMD EPYC, AMD EPYC 9755).", "single points in HSE06, then DD-PBE0, with the search for lower states, in our DFT code, 6 runs (113 atoms): 14 to 30 s each on one H100.", "relaxations of the film with the guest taken out, in r²SCAN at the searches' cutoff, in our DFT code, 3 runs (112 atoms): 265 to 569 s each on 4 vCPUs (AMD EPYC 9755).", "bands that could complete a lower chain, in r²SCAN at the searches' cutoff, in our DFT code, 3 runs (113 atoms): 36 to 53 s each on one H100.", "a stretch of the search for hops, in r²SCAN at the searches' cutoff, in our DFT code, 4 runs (113 atoms): 323 to 748 s each on one H100.", "saddles from proposed paths, in r²SCAN at the searches' cutoff, in our DFT code (113 atoms): 73 s on one H100."]}